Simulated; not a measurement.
{"formula": "TaW7", "space_group": "P4/mmm", "property": "orbital make-up of the electronic states", "method": {"name": "r²SCAN, with Löwdin's projections of the states", "program": "our DFT code", "known_error": "In our tests on 61 crystals, our DFT code and VASP agreed within 0.05 eV on a centre and 1 point on a share nine times in ten, but another choice of orbitals often changes a share by 10 to 60% of itself, and typically moves a centre by 0.1 eV, or by 0.3 for an early metal's d and 0.7 for a metal's p."}, "notes": ["Our DFT code projects the states on free atoms' orbitals, made orthogonal by Löwdin's method, and our own script averages over energy, so counts and shares are approximate.", "A shell's centre is the mean energy of the middle 80% of its filled states, over all its element's atoms, and its marks are the means around their 10% and 90% points. Its count includes its share of the bonds, so a formally empty shell has one too.", "Energies are from the Fermi level, and states are counted down to −17 eV. A shell may have gaps between its marks, so its centre is a mean and needn't be a level. Weight in a distant band can pull a mark far out, and the centre too.", "Densities of states are of both spins, and are converged to about 5%, except beside narrow peaks and in dips. Those at the Fermi level are averaged over about 0.1 eV, so beside a steep edge they take in its tail.", "The rest of the states lies in shells that aren't named, such as most elements' outer s, or in no orbital, as between the atoms. Most metals' empty p shells aren't projected on, so their neighbours' counts and shares take in part of that weight.", "These states are calculated without spin–orbit coupling, which would split Ta 5d and W 5d."], "structure": {"cell": {"a": 4.498, "c": 6.374}, "sites": [["Ta", "1a", 0, 0, 0], ["W", "1b", 0, 0, 0.5], ["W", "1c", 0.5, 0.5, 0], ["W", "1d", 0.5, 0.5, 0.5], ["W", "4i", 0, 0.5, 0.2524]], "relaxed_in": "r²SCAN", "starting_structure": "a calculated one from the Open Quantum Materials Database"}, "values": {"filled_shells": {"Ta 5d": {"electrons_per_atom": 4.0, "centre_eV": -2.77, "lower_mark_eV": -5.2, "upper_mark_eV": -1.0}, "W 5d": {"electrons_per_atom": 4.9, "centre_eV": -2.98, "lower_mark_eV": -5.2, "upper_mark_eV": -1.2}}, "states_at_the_fermi_level_per_eV_per_atom": 0.31, "mean_states_per_eV_per_atom_in_ranges_from_the_fermi_level": {"−1.5 to 0 eV": 0.61, "−0.3 to 0 eV": 0.32, "0 to 0.3 eV": 0.35, "0 to 1.5 eV": 0.54}, "shares_at_the_fermi_level_percent": {"W 5d": 72, "Ta 5d": 10, "the rest": 19}, "states_at_the_fermi_level_per_eV_per_atom_of_its_element": {"Ta 5d": 0.24, "W 5d": 0.26}}, "ground_state": {"method": "r²SCAN", "program": "our DFT code", "energy_above_hull_meV_per_atom": 2, "magnetic_order": "none"}, "notes_on_the_results": {"notes": ["Within 1.5 eV of the Fermi level the density of states, per eV and atom and averaged over about 0.1 eV, is highest (1.32) at the lower end of that range. Within 1.5 eV of the Fermi level it is lowest (0.31) at the Fermi level."]}, "run_times": {"this_property": ["Our DFT code, r²SCAN single point with density of states (8 atoms, 384 k-points, 2,475-point k-mesh for the density of states): 11 s on 16 vCPUs (AMD EPYC)."]}}